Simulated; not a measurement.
{"formula": "Cu2Cd0.6Zn0.4GeTe4", "space_group": "I-42m", "property": "random alloy", "of": {"alloy": "Cu2Cd1-xZnxGeTe4", "x": 0.4}, "method": {"name": "r²SCAN+rVV10 on a special quasirandom cell of 80 atoms, at 0 K and without the entropy of mixing; the gap is HSE06's without spin–orbit coupling, self-consistent on one k-point, plus what a dense mesh adds in the end members, and with degenerate band edges averaged", "program": "The DFT code, and icet 4.0 for the arrangement", "known_error": "In our tests on 80 compounds of Cu or Ag, HSE06 missed the measured gap by 0.35 eV on average, and was usually too narrow."}, "notes": ["The gap with spin–orbit coupling is HSE06's, less the 0.15 eV that the coupling takes from the end members' gaps in r²SCAN+rVV10, in proportion.", "In our tests two codes' mixing energies differed by up to 1.3 meV per atom, which here would be 0.04 eV in the interaction parameter.", "The cell holds only 4 Zn atoms, so it is a rough stand-in for a random alloy, above all for the bowing.", "The distances are means over each shared site's 4 nearest atoms.", "The formation energy is relative to fcc Cu, hcp Cd, hcp Zn, diamond Ge and trigonal Te.", "Coordinates of k are in the reciprocal axes of the conventional cell."], "values": {"band_gap_eV": 0.56, "band_gap_with_spin_orbit_eV": 0.41, "gap_type": "indirect", "valence_top_at": "Γ", "conduction_bottom_at": "zone-boundary point k = (0.5, 0.5, 0)", "least_direct_gap_eV": 0.65, "bowing_at_this_x_eV": 0.04, "end_members_gaps_in_this_structure_eV": {"Cu2CdGeTe4": 0.68, "Cu2ZnGeTe4": 0.39}, "mixing_energy_meV_per_atom": 1.1, "interaction_parameter_eV_per_shared_site": 0.038, "formation_energy_eV_per_atom": -0.2, "density_g_per_cm3": 6.04, "volume_Å3_per_atom": 27.61, "volume_above_vegards_law_percent": 0.0, "mean_nearest_neighbour_distances_Å": {"Cd–Te": 2.82, "Zn–Te": 2.66}}, "structure": {"cell": {"a": 6.087, "c": 11.925}, "sites": [["Cu", "4d", 0, 0.5, 0.25], [{"Cd": 0.6, "Zn": 0.4}, "2a", 0, 0, 0], ["Ge", "2b", 0, 0, 0.5], ["Te", "8i", 0.241, 0.241, 0.3643]], "relaxed_in": "r²SCAN+rVV10", "starting_structure": "one between the relaxed Cu2CdGeTe4 and Cu2ZnGeTe4, both begun in the structure of Cu2CdGeTe4, which is a calculated one from the Materials Project"}, "ground_state": {"method": "r²SCAN+rVV10", "program": "dft", "energy_above_hull_meV_per_atom": 14}, "notes_on_the_results": {"notes": ["Among measured and predicted phases the hull is of Cu3GeTe4 (I-42m), CdTe (F-43m), ZnTe (F-43m) and GeTe (R-3m), and lies 13 meV per atom below the end members in this structure, from which the mixing energy is taken.", "The structure is the supercell's average, in Cu2CdGeTe4's symmetry, and the atoms lie up to 0.11 Å from its sites. A learned potential took the relaxation's first steps, and DFT finished it."]}, "run_times": {"this_property": ["r²SCAN+rVV10 single point, 6 runs (8 atoms): from 6 s (36 k-points, spin-polarised) to 19 s (200 k-points) on 4 vCPUs, summing to 72 s.", "r²SCAN+rVV10 relaxation (8 atoms, 75 k-points, 5 steps): 19 s on 4 vCPUs (Intel Xeon).", "r²SCAN+rVV10 single point with band energies, 4 runs (8 atoms, 5×5×5 k-mesh): from 13 s (bands at 7 k-points) to 24 s (bands at 70 k-points) on 4 vCPUs, summing to 72 s.", "r²SCAN+rVV10+SOC single point with band energies (8 atoms, 75 k-points, bands at 9 k-points): 59 s on 4 vCPUs (Intel Xeon Platinum 8488C).", "r²SCAN+rVV10+SOC single point with density of states (8 atoms, 75 k-points, 600-point k-mesh for the density of states): 3.8 min on 4 vCPUs (Intel Xeon 6975P-C).", "The learned potential PET-MAD, first guess at the structure, which DFT may not use (8 atoms): 11 s on 4 vCPUs (AMD EPYC).", "r²SCAN+rVV10 single point, 7 runs (8 atoms): from 17 s (147 k-points, light settings) to 42 s (432 k-points) on 4 vCPUs (Intel Xeon), summing to 3.3 min.", "r²SCAN+rVV10 relaxation, 2 runs: 9 s (8 atoms, 200 k-points, 5 steps) and 92 s (80 atoms, 2×2×2 k-mesh, 4 steps) on 16 vCPUs.", "r²SCAN+rVV10 single point with band energies, 3 runs: from 17 s (8 atoms, 200 k-points, bands at 112 k-points) to 39 s (80 atoms, 1 k-point, bands at 2 k-points) on 16 vCPUs, summing to 76 s.", "r²SCAN+rVV10 single point with band energies, 3 runs (8 atoms): from 9 s (10 k-points, bands at 2 k-points) to 30 s (200 k-points, bands at 14 k-points) on 4 vCPUs (Intel Xeon), summing to 49 s.", "The learned potential PET-MAD, relaxations of the shaken end members, with the choice of their supercell (80 atoms): 44 s on 4 vCPUs (AMD EPYC).", "HSE06 single point with band energies, 4 runs (8 atoms, bands at 2 k-points): from 12 s (10 k-points) to 33 s (75 k-points) on 16 vCPUs, summing to 84 s.", "icet and the learned potential PET-MAD, search for a special quasirandom structure, and its relaxation to start DFT from (80 atoms): 41 s on 4 vCPUs (AMD EPYC).", "r²SCAN+rVV10+SOC single point with band energies, 2 runs (8 atoms, 10 k-points, bands at 2 k-points): 21 to 25 s each on 4 vCPUs (Intel Xeon).", "HSE06 single point with unfolded bands (80 atoms, 1 k-point, bands at 2 k-points): 36 min on 32 vCPUs (Intel Xeon).", "Together these used 21 vCPU-hours.", "Of these, the runs added for a random alloy's supercell (methods run: r²SCAN+rVV10, a learned potential, HSE06, r²SCAN+rVV10+SOC) used 21 vCPU-hours.", "A calculation may also rest on runs that weren't added for it.", "Its runs, timed or not, include those on its pure end members."]}}